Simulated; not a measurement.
{"step": "Ta(CH3)Br4* → TaBr4* + CH3*", "face": "Al₃Ta(110)", "about": "Part of a network of reactions for the thermal atomic layer deposition of Al3Ta on itself. The slab was cut from the crystal at rev-vdW-DF2's lattice (a = 3.846, c = 8.550 Å), and is 8.1 Å thick, with its lowest 57% of atoms held and Al outermost. In rev-vdW-DF2 it had the lowest surface energy of 23 endings of 9 low-index faces that aren't polar, each in its smallest cell, at chemical potentials midway between those of the film's equilibria with its two neighbouring solids. In rev-vdW-DF2's tests of this slab with Cl, CO and an adatom, a finer k-mesh than the energies' moved an energy of adsorption by up to 0.01 eV (0.7%), a wider cell (where the site was the same) by 0.01 eV (0.6%), and more held layers by 0.04 eV (2.3%), where the percentages are of those energies' mean size.", "method": "Plane-wave PAW DFT in our DFT code. rev-vdW-DF2 made the structures and vibrations, from starts that learned potentials proposed, and r²SCAN+rVV10, optB88-vdW and RPBE are single points on those structures. optB88-vdW is close kin to rev-vdW-DF2, so their agreement shows little, and RPBE has no dispersion, so it binds large fragments too weakly. A star marks what is adsorbed. Each fragment is alone in its cell on a clean face, where a film that grows is crowded and rough. Energies are electronic, with no zero-point energy unless they say so. The slab is Al66Ta18, with its lowest 48 atoms held, in a cell of 1.40 nm² by 25 Å, with a dipole correction. Its k-mesh is 2×2 shifted for structures and 3×3 for energies, which are extrapolated from a Gaussian smearing of 0.2 eV. Each energy had a search for lower electronic states. rev-vdW-DF2's also tested for a magnet, and the other methods have spin only where it found one. Wavenumbers are with the slab held still, so by the reduced mass the stretch of a bond to one of its atoms is too low, by up to about half where that atom is much the lighter. Reactants and products are each at their lowest found, and apart, from runs that aren't among those timed here. Atoms count as bonded within 1.22 times the sum of their covalent radii plus 0.1 Å, and hollows of different stacking aren't told apart.", "search": "The learned potential PET-MAD began 18 scans and 40 guesses with the bonds half made, and refined the lowest, which it also tried at 24 other places. Another learned potential climbed from 32 copies of the lowest tops. DFT tried 3 of the lowest paths, and a lower one may exist. Moves between sites and conformers are taken to be faster than the step. One calculator jumped between all these structures, which is the likely cause of any warning on its trajectory's energy.", "known_errors": ["Against 15 barriers of small molecules on Ru, Rh, Ir and NiAl, derived from measurements (three are those of functionals that match molecular beams, one of them RPBE), the mean absolute error was 0.41 eV (46% of the mean size) in rev-vdW-DF2, 0.50 (55%) in r²SCAN+rVV10, 0.35 (39%) in optB88-vdW and 0.16 (18%) in RPBE. On average rev-vdW-DF2 put the 7 from the gas 0.56 eV (77%) too low, the 5 splittings on the surface 0.29 eV (31%) too low and the 3 recombinations 0.28 eV (22%) too high. In rev-vdW-DF2, 29 differences between them of over 0.2 eV (0.87 on average) were 58% off, and 86% had the right sign. So rev-vdW-DF2 missed our pass mark (0.2 eV and 25%, with differences under 50% off and 85% right in sign). RPBE met it. Trends between faces are barely tested. No measured case had a halogen, a precursor or a large ligand, or was on Mo or a silicide.", "In all 26 whole reactions that were checked against tabulated enthalpies (of metal halides, carbonyls and RuO₄), all four methods put the way from the gaseous precursor to the film too far uphill, by a mean 1.6 to 1.9 eV a molecule (47% to 57% of the mean size). Their spread doesn't show this error, and how it's shared among the steps is unknown.", "A random 162 steps were searched again on PET-MAD alone, about three times as hard and from another seed. In rev-vdW-DF2 its top was over 0.1 eV lower (about 14% of a typical barrier) in 24, and that much higher in 11. Only 10 of the lower ones were converged saddles that lead to the products, and those were at most 0.5 eV lower.", "As a test of the program alone, VASP made r²SCAN+rVV10 single points on the same structures for 1099 steps of smaller fragments without spin. Its barriers differed from our DFT code's by a mean 0.004 eV (0.6% of their mean size), and by at most 0.03."], "outcome": "The top is a saddle that was converged on DFT's forces, with a negative curvature along its mode. DFT relaxations from its two sides gave the structures before and after it. Those could stop at 0.05 eV/Å, so either may be a shelf and no true minimum.", "top_above_the_reactants_eV": {"rev-vdW-DF2": 0.3, "r²SCAN+rVV10": 0.55, "optB88-vdW": 0.29, "RPBE": 0.37, "range": "0.26 eV, 69% of their mean size (0.26 eV without RPBE)"}, "reaction_energy_eV": {"rev-vdW-DF2": -0.94, "r²SCAN+rVV10": -0.73, "optB88-vdW": -0.94, "RPBE": -0.99, "range": "0.26 eV, 29% of their mean size (0.21 eV without RPBE)", "signs": "agree"}, "rates": {"about": "By transition-state theory, at kT/h over the highest in free energy of the top and the two sides, with no tunnelling, diffusion or count of equivalent paths. Where two fragments meet, a constant is per site, and is to be multiplied by both coverages. The adsorbate's atoms vibrate harmonically on a rigid slab, with imaginary modes and those under 50 cm⁻¹ raised to that, which understates the entropy of what is loosely bound.", "°C": [200, 300, 400], "forward": {"rev-vdW-DF2_zero_point_change_to_the_top_eV": -0.02, "rev-vdW-DF2_prefactor_over_the_top_at_300_°C_per_s": "2.2e+12", "log10_rate_constant_per_s": {"rev-vdW-DF2": [9.3, 9.9, 10.2], "r²SCAN+rVV10": [6.7, 7.7, 8.4], "optB88-vdW": [9.5, 10.0, 10.4], "RPBE": [8.6, 9.3, 9.7], "range": [2.8, 2.3, 2.0], "range_without_RPBE": [2.8, 2.3, 2.0]}}, "backward": {"rev-vdW-DF2_zero_point_change_to_the_top_eV": 0.02, "rev-vdW-DF2_prefactor_over_the_top_at_300_°C_per_s": "4.2e+11", "log10_rate_constant_per_s": {"rev-vdW-DF2": [-1.8, 0.5, 2.2], "r²SCAN+rVV10": [-2.1, 0.3, 2.0], "optB88-vdW": [-1.7, 0.6, 2.3], "RPBE": [-3.0, -0.5, 1.3], "range": [1.3, 1.1, 1.0], "range_without_RPBE": [0.4, 0.3, 0.3]}}}, "in_rev-vdW-DF2": {"apart": {"Ta(CH3)Br4*": "Ta to 4 Al and 1 Ta; Br to 1 Al (×4)", "TaBr4*": "Ta to 4 Al and 1 Ta; Br to 1 Al (×4)", "CH3*": "C to 1 Al"}, "along_the_path": {"before": {"eV_against_the_top_on_the_structures_mesh": -0.2, "parting_Ta1–C6_Å": 2.4, "bonded": "Ta to 4 Al and 1 Ta; Br to 1 Al (×3); C to 1 Al; H to 1 Al"}, "top": {"eV_against_the_top_on_the_structures_mesh": 0.0, "parting_Ta1–C6_Å": 3.16, "bonded": "Ta to 4 Al and 1 Ta; Br to 2 Al; Br to 1 Al (×2); C to 1 Al"}, "after": {"eV_against_the_top_on_the_structures_mesh": -0.33, "parting_Ta1–C6_Å": 4.16, "bonded": "Ta to 5 Al and 1 Ta; Br to 1 Al (×3); C to 2 Al"}}, "at_the_top": {"bonds_to_the_slab_Å": {"Ta1–Al(s)": [2.72, 3.01, 3.04, 3.39], "Ta1–Ta(s)": [2.92], "Br2–Al(s)": [2.55, 2.98], "Br3–Al(s)": [2.49], "Br5–Al(s)": [2.47], "C6–Al(s)": [2.05]}, "own_bonds_Å": {"Ta1–Br2": 2.83, "Ta1–Br3": 2.75, "Ta1–Br4": 2.55, "Ta1–Br5": 2.69, "C6–H7": 1.1, "C6–H8": 1.09, "C6–H9": 1.1}, "bader_charge_e": -2.27, "bader_charges_e": {"Ta1": 0.91, "Br2": -0.68, "Br3": -0.68, "Br4": -0.5, "Br5": -0.67, "C6": -0.7, "H7": 0.02, "H8": 0.03, "H9": -0.0}, "work_function_eV": {"clean": 4.01, "with_it": 4.88}, "d_band_centre_of_the_bonded_atoms_when_clean_eV": 0.47, "largest_move_of_a_slab_atom_Å": 0.28, "wavenumbers_cm-1": "52i 30 42 50 65 72 87 99 103 108 131 133 149 156 167 179 199 232 419 617 648 1131 1379 1394 2914 3018 3078", "structure_Å": "Ta1 0.00 0.00 1.67; Br2 -2.61 -0.95 2.24; Br3 2.24 1.41 2.40; Br4 0.13 -0.56 4.15; Br5 -1.24 2.23 2.50; C6 2.03 -2.35 2.27; H7 2.62 -1.66 2.88; H8 1.14 -2.66 2.82; H9 2.64 -3.25 2.07; Ta(s) 0.49 0.24 -1.19; Al(s) 1.88 -1.88 0.28; Al(s) -0.87 2.43 0.07; Al(s) -0.85 -2.05 0.10; Al(s) 1.91 2.32 0.11; Al(s) -3.60 -1.88 0.09"}}, "run_times": ["a search for a fragment's poses with the learned potential PET-MAD (93 atoms): 538 s on 16 vCPUs (Intel Xeon).", "a search for a step's saddles with the learned potential PET-MAD (93 atoms): 2,013 s on 16 vCPUs (AMD EPYC).", "rev-vdW-DF2 search for a saddle and its ends in our DFT code, with the learned potential PET-MAD choosing the steps, 2 runs (93 atoms): 550 to 1,476 s each on 16 vCPUs (AMD EPYC).", "rev-vdW-DF2 relaxation of a slab in our DFT code (84 atoms): 35 s on 16 vCPUs (AMD EPYC).", "rev-vdW-DF2 single point on a slab in our DFT code, with a search for lower electronic states, 3 runs (84 to 93 atoms): 18 to 323 s each on 16 vCPUs (AMD EPYC, Intel Xeon).", "r²SCAN+rVV10 single point on a slab in our DFT code, with a search for lower electronic states, 2 runs (84 to 93 atoms): 126 to 135 s each on 16 vCPUs (AMD EPYC).", "optB88-vdW single point on a slab in our DFT code, with a search for lower electronic states, 2 runs (84 to 93 atoms): 29 to 302 s each on 16 vCPUs (AMD EPYC, Intel Xeon).", "RPBE single point on a slab in our DFT code, with a search for lower electronic states, 2 runs (84 to 93 atoms): 28 to 168 s each on 16 vCPUs (AMD EPYC, Intel Xeon).", "searches for saddles and their ends with a learned potential, and not DFT (93 atoms): 11 s on one shared H100.", "rev-vdW-DF2 force constants of an adsorbate by finite differences in our DFT code, 2 runs (93 atoms): 601 to 717 s each on 16 vCPUs (AMD EPYC)."]}